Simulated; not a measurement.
{"series": "on Mo(110), with half a layer of O in threefold hollows (2×1): MCl₄ dissociates at its bond to Cl", "what_changes": "the central atom M", "about": "These values are gathered from the members' own records, and the series may have further members that aren't given here. A pair of members is compared in the methods that have both. The methods disagree on it if two put it in opposite orders, each by more than any stated margin, and it's otherwise too close to tell if one is within that margin. Signs are counted likewise. A percentage is null where the mean size is within the margin. Agreement between methods doesn't show that they're right.", "quantities": [{"quantity": "the saddle's energy from the gas, in eV", "methods_and_checks": ["Plane-wave PAW DFT on slabs in the DFT code, with no zero-point terms. A learned potential proposed the structures, r²SCAN+rVV10 converged them, and any other method is a single point on those. This sort of step missed our check against measurements. Against 10 barriers from the gas to the dissociation of H₂, CH₄ and NH₃ on elemental metals, derived from experiments, r²SCAN+rVV10 was off by 0.34 eV on average (55% of their mean size), and too low in 9. Of 24 differences over 0.3 eV between those cases, r²SCAN+rVV10 had the right sign in 24, and was off by 0.26 eV (35%) on average. Most of the references are for a rigid face, where ours relaxes. That of H₂ on Ru is on the way in from the gas, where ours is a later saddle. No precursor was checked. RPBE has no dispersion term, so can put a state that dispersion binds, as it does a large adsorbed molecule, far too high. The methods' agreement is therefore also counted without it."], "members": [{"member": "Hf", "note": "Its own record lists a doubt. Its path starts with a bond already parted, so its barrier may be only a later part's.", "r²SCAN+rVV10": -2.52, "rev-vdW-DF2": -2.1, "RPBE": -0.2}, {"member": "Ti", "note": "Its own record lists a doubt. Its path starts with one bond already parted, for which no saddle was located.", "r²SCAN+rVV10": -2.09, "rev-vdW-DF2": -1.74, "RPBE": 0.04}], "agreement": {"margin": 0.03, "all methods but RPBE": {"on_each_member's_sign": {"agree": 2, "disagree": 0}, "on_each_pair's_order": {"agree": 1, "disagree": 0}}, "all methods": {"on_each_member's_sign": {"agree": 1, "disagree": 1}, "on_each_pair's_order": {"agree": 1, "disagree": 0}}, "rev-vdW-DF2 against r²SCAN+rVV10": {"on_each_member's_sign": {"agree": 2, "disagree": 0}, "on_each_pair's_order": {"agree": 1, "disagree": 0}, "mean_difference": 0.385, "mean_absolute_difference_as_percent_of_the_mean_size": 16.7, "mean_absolute_difference_in_changes_between_members_as_percent_of_their_mean_size": 16.3}, "RPBE against r²SCAN+rVV10": {"on_each_member's_sign": {"agree": 1, "disagree": 1}, "on_each_pair's_order": {"agree": 1, "disagree": 0}, "mean_difference": 2.22, "mean_absolute_difference_as_percent_of_the_mean_size": 96.5, "mean_absolute_difference_in_changes_between_members_as_percent_of_their_mean_size": 44.2}}}, {"quantity": "the reaction energy, in eV", "methods_and_checks": ["Plane-wave PAW DFT on slabs in the DFT code, with no zero-point terms. A learned potential proposed the structures, r²SCAN+rVV10 converged them, and any other method is a single point on those. This sort of step missed our check against measurements. Against 10 barriers from the gas to the dissociation of H₂, CH₄ and NH₃ on elemental metals, derived from experiments, r²SCAN+rVV10 was off by 0.34 eV on average (55% of their mean size), and too low in 9. Of 24 differences over 0.3 eV between those cases, r²SCAN+rVV10 had the right sign in 24, and was off by 0.26 eV (35%) on average. Most of the references are for a rigid face, where ours relaxes. That of H₂ on Ru is on the way in from the gas, where ours is a later saddle. No precursor was checked. RPBE has no dispersion term, so can put a state that dispersion binds, as it does a large adsorbed molecule, far too high. The methods' agreement is therefore also counted without it."], "members": [{"member": "Hf", "note": "Its own record lists a doubt. Its path starts with a bond already parted, so its barrier may be only a later part's.", "r²SCAN+rVV10": -2.98, "rev-vdW-DF2": -2.55, "RPBE": -0.58}, {"member": "Ti", "note": "Its own record lists a doubt.", "r²SCAN+rVV10": -3.11, "rev-vdW-DF2": -2.66, "RPBE": -0.64}], "agreement": {"margin": 0.03, "all methods but RPBE": {"on_each_member's_sign": {"agree": 2, "disagree": 0}, "on_each_pair's_order": {"agree": 1, "disagree": 0}}, "all methods": {"on_each_member's_sign": {"agree": 2, "disagree": 0}, "on_each_pair's_order": {"agree": 1, "disagree": 0}}, "rev-vdW-DF2 against r²SCAN+rVV10": {"on_each_member's_sign": {"agree": 2, "disagree": 0}, "on_each_pair's_order": {"agree": 1, "disagree": 0}, "mean_difference": 0.44, "mean_absolute_difference_as_percent_of_the_mean_size": 14.4, "mean_absolute_difference_in_changes_between_members_as_percent_of_their_mean_size": 15.4}, "RPBE against r²SCAN+rVV10": {"on_each_member's_sign": {"agree": 2, "disagree": 0}, "on_each_pair's_order": {"agree": 1, "disagree": 0}, "mean_difference": 2.43, "mean_absolute_difference_as_percent_of_the_mean_size": 80.0, "mean_absolute_difference_in_changes_between_members_as_percent_of_their_mean_size": 53.8}}}]}